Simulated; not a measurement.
{"formula": "Ba2V5O9", "space_group": "P4/mmm", "property": "electric field gradients and quadrupole couplings", "method": {"name": "r²SCAN+U (U = 1 eV on V)", "program": "dft", "known_error": "In our tests on 74 crystals, none a known magnet or with a U, 83 quadrupole couplings lay typically 10% from the measured ones, but small ones can be far off, and in four salts with nearly degenerate d orbitals Fe's Mössbauer splittings were mostly 1.6 to 3 times too large."}, "notes": ["The gradients are for atoms at rest. Vzz is the tensor's principal value of largest size. A coupling is the size of eQVzz/h, for the isotope's tabulated quadrupole moment Q (Stone, IAEA, INDC(NDS)-0833, 2021). A site's number counts its element's sites in the structure's order.", "The remaining notes are on the crystal's structure and ground state.", "r²SCAN+U can choose the wrong magnetic order, or give one to a crystal that really has none."], "caution": "Some of these results are doubtful; see the notes after them.", "structure": {"cell": {"a": 3.993, "c": 11.933}, "sites": [["Ba", "2g", 0, 0, 0.1613], ["V", "1c", 0.5, 0.5, 0], ["V", "2e", 0, 0.5, 0.5], ["V", "2h", 0.5, 0.5, 0.3247], ["O", "1b", 0, 0, 0.5], ["O", "2f", 0, 0.5, 0], ["O", "2h", 0.5, 0.5, 0.158], ["O", "4i", 0, 0.5, 0.3369]], "relaxed_in": "r²SCAN+U (U = 1 eV on V)", "starting_structure": "a guess, made by putting other elements into another crystal's structure, and relaxing or resizing it with learned potentials"}, "values": {"sites": {"Ba": {"Vzz_1e21_V_per_m2": -1.57, "asymmetry": 0.88, "isotope": "137Ba", "quadrupole_coupling_size_MHz": 8.93, "highest_NQR_line_MHz": 5.01}, "V1": {"Vzz_1e21_V_per_m2": 3.25, "asymmetry": 0.0, "Vzz_axis": "along c (towards a neighbouring O)", "isotope": "51V", "quadrupole_coupling_size_MHz": 4.08, "highest_NQR_line_MHz": 0.874}, "V2": {"Vzz_1e21_V_per_m2": 5.52, "asymmetry": 0.14, "Vzz_axis": "at right angles to c (towards a neighbouring O)", "isotope": "51V", "quadrupole_coupling_size_MHz": 6.94, "highest_NQR_line_MHz": 1.48}, "V3": {"Vzz_1e21_V_per_m2": -6.03, "asymmetry": 0.36, "Vzz_axis": "along c (towards a neighbouring O)", "isotope": "51V", "quadrupole_coupling_size_MHz": 7.58, "highest_NQR_line_MHz": 1.6}, "O1": {"Vzz_1e21_V_per_m2": -4.88, "asymmetry": 0.0, "isotope": "17O", "quadrupole_coupling_size_MHz": 3.02, "highest_NQR_line_MHz": 0.906}, "O2": {"Vzz_1e21_V_per_m2": 5.91, "asymmetry": 0.4, "isotope": "17O", "quadrupole_coupling_size_MHz": 3.66, "highest_NQR_line_MHz": 1.06}, "O3": {"Vzz_1e21_V_per_m2": 4.0, "asymmetry": 0.13, "isotope": "17O", "quadrupole_coupling_size_MHz": 2.48, "highest_NQR_line_MHz": 0.741}, "O4": {"Vzz_1e21_V_per_m2": 3.07, "asymmetry": 0.85, "isotope": "17O", "quadrupole_coupling_size_MHz": 1.9, "highest_NQR_line_MHz": 0.515}}}, "ground_state": {"method": "r²SCAN+U", "program": "dft", "energy_above_hull_meV_per_atom": 106, "magnetic_order": "antiferromagnetic", "kind_of_order_is_decided_in_this_method": false}, "notes_on_the_results": {"notes": ["By Löwdin's projections, V1's d orbitals hold 3.17 electrons, and dxy + dx²−y² − (dxz + dyz)/2 − dz² is +0.46, with z along the axis of Vzz; V2's d orbitals hold 3.55 electrons, and dxy + dx²−y² − (dxz + dyz)/2 − dz² is +0.52, with z along the axis of Vzz; V3's d orbitals hold 3.39 electrons, and dxy + dx²−y² − (dxz + dyz)/2 − dz² is −0.66, with z along the axis of Vzz. These counts move charge from anions to cations, so they compare only between sites with like neighbours, and to about 0.03 electron. A positive imbalance makes Vzz more positive, but uneven p orbitals, which aren't counted, often outweigh it.", "At Ba, O1, O2, O3 and O4, a coarser mesh of k-points may change the gradient by up to a quarter, or by 0.04 × 10²¹ V/m² where it is small.", "The gradients are those of the magnetic state, whose order, uneven filling of the orbitals or slight distortion can give a site a gradient or an asymmetry that the structure's symmetry forbids. Where it makes a site's atoms differ, the largest is given. Vzz runs from +2.70 to +3.07 at O4. An NQR line leaves out the hyperfine field of that order, which would split it.", "Where the asymmetry is near 1, Vzz's sign and axis say little.", "The remaining notes are on the crystal's structure and ground state.", "The lowest calculated mixture of competing phases rests on the fitted energy of V, with which that metal's compounds are usually off by 0.1 eV for each of its atoms, and seldom by over 0.3. Alloys and other metal-rich compounds of V are left out in r²SCAN+U, and one of them might lower the mixture.", "The magnetic order is undecided, since the states that were compared may fill their orbitals differently.", "The V ions lie on a symmetry axis and, by a rough count from the net moment, may have their d level partly filled, and no run started from a Jahn–Teller distortion that alternates from ion to ion. So r²SCAN+U could have missed a gap that needs such a distortion, or an order of the orbitals or charges.", "In its magnetic order, a distortion shifts atoms by up to 0.02 Å, which is averaged out in the structure that is given.", "The electrons with a U may settle in several states, and this is the lowest that a search found in this cell.", "The crystal comes out as a metal with its U, which suits insulators: a U favours moments, and an order of charges or orbitals that would open a gap can be missed."]}, "run_times": {"this_property": ["r²SCAN+U single point with electric field gradients, 2 runs (32 atoms, spin-polarised): 56 s (144 k-points) and 1.7 min (324 k-points) on 16 vCPUs (AMD EPYC).", "r²SCAN+U single point (32 atoms, 256 k-points, spin-polarised): 2.0 min on 16 vCPUs (AMD EPYC).", "Together these used 75 vCPU-minutes."]}}